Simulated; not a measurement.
{"formula": "CaF2", "space_group": "Fm-3m", "property": "a dopant's or impurity's charge states, levels and formation energy", "of": {"defect": "Sb on Ca's site"}, "series": ["Guests on Ca's site in CaF2 (Fm-3m)", "Sb on Ca's site in different crystals"], "results": {"r²SCAN": {"method": {"name": "r²SCAN supercell at one k-point, searched from several starting structures in PBEsol, corrected for its size, and set against HSE06's band edges, with the energies of the states that are stable or nearly so from a larger supercell of 117 atoms", "program": "VASP 6.6.1 for the supercells and the alignment of the band edges, and our DFT code for the host's permittivities, gap in HSE06 and competing phases, with our own scripts for the search, the relaxations and the size correction", "known_error": "As it's run here, against 16 measured levels of s and p elements on a site (12 in Si or Ge), this method was 0.09 eV off on average, or 7% of the gap (34% at worst), where guessing mid-gap is 31% off. That passed our mark. It gave no value for 2 more. The tests of the method as it's run here weren't blind: the calculation, and our rules for which values count, were refined after results on those cases had been seen, though nothing was fitted to them. Formation energies were checked only for 8 interstitial 3d metals in Si, and were 0.43 eV (16%) from measured ones on average, and mostly too low.", "formation_energies": "They are VASP's, all raised by 0.14 eV, which is our DFT code's difference from it on single points at a charge of +1, each with its own elements. That is because VASP's PAW files here are lighter. At a charge of −5 the shifted energy still lies about 0.41 eV above our DFT code's."}, "values": {"host_band_gap_in_HSE06_eV": 9.44, "stable_charges": null, "transition_levels": [{"charges": "+3/+1", "above_valence_band_eV": 2.58, "below_conduction_band_eV": 6.86}, {"charges": "+1/-1", "above_valence_band_eV": 6.81, "below_conduction_band_eV": 2.64}, {"charges": "-1/-2", "above_valence_band_eV": 7.33, "below_conduction_band_eV": 2.11}, {"charges": "-2/-3", "above_valence_band_eV": null, "below_conduction_band_eV": null}, {"charges": "-3/-4", "above_valence_band_eV": null, "below_conduction_band_eV": null}, {"charges": "-4/-5", "above_valence_band_eV": null, "below_conduction_band_eV": null}], "formation_energy_with_fermi_level_at_valence_band_top_eV": {"+3": -9.31, "+2": -6.58, "+1": -4.14, "0": 2.71, "-1": 9.47, "-2": 16.81, "-3": null, "-4": null, "-5": null}, "formation_energy_with_fermi_level_in_mid_gap_eV": 0.58, "growth_for_these_energies": {"favours_the_defect": "most", "chemical_potentials_from_elements_at_0_K_eV": {"Sb": 0.0, "Ca": -6.09}, "in_equilibrium_with": ["elemental Sb", "solid SbF₃ from the Materials Project"]}, "unpaired_electrons": {"+3": 0, "+1": 0, "-1": 0, "-2": 1, "-3": 0, "-4": 1, "-5": 0}}, "bader_charges": {"method": "Bader's partition of r²SCAN's density in our DFT code, on VASP's structures and spins, in units of e. They are usually much smaller than formal charges.", "by_the_cell's_charge": {"+3": {"guest": 3.44, "atom_that_it_replaces": 1.69, "nearest_neighbours": [{"element": "F", "count": 8, "mean_charge": -0.76, "in_the_perfect_crystal": -0.85}]}, "+1": {"guest": 2.3, "atom_that_it_replaces": 1.69, "nearest_neighbours": [{"element": "F", "count": 8, "mean_charge": -0.82, "in_the_perfect_crystal": -0.85}]}, "−1": {"guest": 0.88, "atom_that_it_replaces": 1.69, "nearest_neighbours": [{"element": "F", "count": 3, "mean_charge": -0.82, "in_the_perfect_crystal": -0.85}]}, "−2": {"guest": 0.16, "atom_that_it_replaces": 1.69, "nearest_neighbours": [{"element": "F", "count": 2, "mean_charge": -0.83, "in_the_perfect_crystal": -0.85}]}, "−3": {"guest": -0.55, "atom_that_it_replaces": 1.69, "nearest_neighbours": [{"element": "F", "count": 2, "mean_charge": -0.84, "in_the_perfect_crystal": -0.85}]}, "−4": {"guest": -1.31, "atom_that_it_replaces": 1.69, "nearest_neighbours": [{"element": "Ca", "count": 6, "mean_charge": 1.64, "in_the_perfect_crystal": 1.69}, {"element": "F", "count": 10, "mean_charge": -0.86, "in_the_perfect_crystal": -0.85}]}, "−5": {"guest": -1.97, "atom_that_it_replaces": 1.69, "nearest_neighbours": [{"element": "Ca", "count": 8, "mean_charge": 1.62, "in_the_perfect_crystal": 1.69}, {"element": "F", "count": 12, "mean_charge": -0.86, "in_the_perfect_crystal": -0.85}]}}}, "second_code": {"method": "Our DFT code repeated the stable states in r²SCAN as single points on VASP's structures and spins, with its own PAW files and its own energies of the elements. It then searched each for a lower electronic state, with the spin free and the atoms held. The structures, the band edges, any change in a larger supercell and any hydrogen-like estimate are taken from the first calculation, so those aren't checked.", "levels_above_valence_band": {"(+3/+1)": {"VASP_eV": 2.58, "dft_eV": 2.66, "difference_as_percent_of_the_gap": 0.8}, "(+1/−1)": {"VASP_eV": 6.81, "dft_eV": 6.74, "difference_as_percent_of_the_gap": -0.8}, "(−1/−2)": {"VASP_eV": 7.33, "dft_eV": 7.23, "difference_as_percent_of_the_gap": -1.1}}, "formation_energy_from_the_elements_in_mid_gap": {"VASP_eV": 6.53, "dft_eV": 6.67, "difference_as_percent": 2.2}, "search_by_charge": {"+3": "It found no state more than 0.05 eV lower.", "+1": "It found no state more than 0.05 eV lower.", "−1": "It found no state more than 0.05 eV lower.", "−2": "It found no state more than 0.05 eV lower.", "−3": "It found no state more than 0.05 eV lower.", "−4": "It found no state more than 0.05 eV lower.", "−5": "It found no state more than 0.05 eV lower."}}, "g0w0": {"method": "Our DFT code ran G₀W₀ from r²SCAN, without spin–orbit coupling, on the host's own cell, with a k-mesh of 4×4×4, and on the defect's closed shells, with the supercell's 60 sites and one k-point. A closed shell's quasiparticle gives the level with the atoms held, and our own code corrects that for the cell's size, taking its charge as a point. VASP's energy of the relaxation that follows is added where an electron leaves, and subtracted where one arrives. A level that takes several electrons at once is the mean of its steps. These levels weren't converged in the cell's size or checked against measurements, and a d or f level can depend strongly on the functional from which G₀W₀ starts.", "host's_gap_eV": 11.57, "levels": {"(+3/+1)": {"r²SCAN's_level_as_percent_of_HSE06's_gap": 27, "G₀W₀'s_level_above_its_valence_band_eV": 3.73, "as_percent_of_its_gap": 32, "steps": [{"from_charge": 3, "to_charge": 2, "G₀W₀'s_level_with_the_atoms_held_eV": 7.14, "change_in_a_larger_supercell_eV": -0.57}, {"from_charge": 1, "to_charge": 2, "G₀W₀'s_level_with_the_atoms_held_eV": 1.72, "change_in_a_larger_supercell_eV": 0.01}]}, "(+1/−1)": {"r²SCAN's_level_as_percent_of_HSE06's_gap": 72, "G₀W₀'s_level_above_its_valence_band_eV": 8.22, "as_percent_of_its_gap": 71, "steps": [{"from_charge": 1, "to_charge": 0, "G₀W₀'s_level_with_the_atoms_held_eV": 10.6, "r²SCAN's_relaxation_energy_eV": 2.22, "change_in_a_larger_supercell_eV": -0.04}, {"from_charge": -1, "to_charge": 0, "G₀W₀'s_level_with_the_atoms_held_eV": 6.12, "r²SCAN's_relaxation_energy_eV": 1.97, "change_in_a_larger_supercell_eV": 0.01}]}, "(−1/−2)": {"r²SCAN's_level_as_percent_of_HSE06's_gap": 78, "G₀W₀'s_level_above_its_valence_band_eV": 8.81, "as_percent_of_its_gap": 76, "steps": [{"from_charge": -1, "to_charge": -2, "G₀W₀'s_level_with_the_atoms_held_eV": 11.1, "r²SCAN's_relaxation_energy_eV": 2.26, "change_in_a_larger_supercell_eV": -0.03}]}}}}, "HSE06": {"method": {"name": "HSE06 supercell at one k-point, with the atoms relaxed from where r²SCAN left them after a search in PBEsol, and corrected for its size, with r²SCAN's changes of energy in a larger supercell of 117 atoms", "program": "Our DFT code, after the semilocal runs in VASP 6.6.1, with our own scripts for the search, the relaxations and the size correction", "known_error": "As it's run here, against 18 measured levels of s and p elements on a site (13 in Si or Ge), this method was 0.08 eV off on average, or 9% of the gap (36% at worst), and mostly too high, where guessing mid-gap is 32% off. That passed our mark. The tests of the method as it's run here weren't blind: the calculation, and our rules for which values count, were refined after results on those cases had been seen, though nothing was fitted to them."}, "values": {"host_band_gap_eV": 9.44, "stable_charges": null, "transition_levels": [{"charges": "+3/+1", "above_valence_band_eV": 2.69, "below_conduction_band_eV": 6.76}, {"charges": "+1/-1", "above_valence_band_eV": 6.83, "below_conduction_band_eV": 2.62}, {"charges": "-1/-2", "above_valence_band_eV": 7.27, "below_conduction_band_eV": 2.18}, {"charges": "-2/-3", "above_valence_band_eV": null, "below_conduction_band_eV": null}, {"charges": "-3/-4", "above_valence_band_eV": null, "below_conduction_band_eV": null}, {"charges": "-4/-5", "above_valence_band_eV": null, "below_conduction_band_eV": null}]}}, "DD-RSH-CAM": {"method": {"name": "DD-RSH-CAM supercell at one k-point, with the atoms relaxed from where r²SCAN left them after a search in PBEsol, and corrected for its size, with r²SCAN's changes of energy in a larger supercell of 117 atoms", "program": "Our DFT code, after the semilocal runs in VASP 6.6.1, with our own scripts for the search, the relaxations and the size correction", "known_error": "As it's run here, against 16 measured levels of s and p elements on a site (13 in Si or Ge), this method was 0.10 eV off on average, or 10% of the gap (42% at worst), and mostly too high, where guessing mid-gap is 31% off. That passed our mark. It gave no value for 2 more. The tests of the method as it's run here weren't blind: the calculation, and our rules for which values count, were refined after results on those cases had been seen, though nothing was fitted to them."}, "values": {"host_band_gap_eV": 13.34, "stable_charges": null, "transition_levels": [{"charges": "+3/+1", "above_valence_band_eV": 5.93, "below_conduction_band_eV": 7.41}, {"charges": "+1/-1", "above_valence_band_eV": 9.39, "below_conduction_band_eV": 3.95}, {"charges": "-1/-2", "above_valence_band_eV": 9.93, "below_conduction_band_eV": 3.41}, {"charges": "-2/-3", "above_valence_band_eV": null, "below_conduction_band_eV": null}, {"charges": "-3/-4", "above_valence_band_eV": null, "below_conduction_band_eV": null}, {"charges": "-4/-5", "above_valence_band_eV": null, "below_conduction_band_eV": null}]}}}, "formation_energy_from_the_elements_in_mid_gap": {"about": "The guest comes from its element at 0 K, and any atom that it replaces returns to its own, so no compound limits their chemical potentials. The Fermi level is in the middle of HSE06's gap, and each method has its own lowest charge there. The elements have r²SCAN's structures and magnetic orders in each method, but for weak moments and moves worth under 0.05 eV, and any change that r²SCAN found in a larger supercell is added in each. Unless it's noted otherwise, the r²SCAN and rev-vdW-DF2 values are VASP's, shifted by our DFT code's difference from it on single points in r²SCAN. The HSE06 value comes from the same code and supercells as its levels, with no dispersion forces. The rev-vdW-DF2 value comes from single points in VASP on r²SCAN's structures and spins, at each charge within 0.5 eV of the lowest in r²SCAN. HSE06's and rev-vdW-DF2's formation energies haven't been checked against measurements.", "r²SCAN": {"program": "VASP, shifted towards our DFT code", "charge": 1, "energy_eV": 6.67}, "HSE06": {"program": "our DFT code", "charge": 1, "energy_eV": 6.5, "by_charge_with_fermi_level_at_valence_band_top_eV": {"+3": -3.59, "+1": 1.78, "−1": 15.44, "−2": 22.7}}, "rev-vdW-DF2": {"program": "VASP, shifted towards our DFT code", "charge": 1, "energy_eV": 6.24}, "agreement": {"on_the_sign": "they agree", "spread_eV": 0.43, "spread_as_percent_of_the_mean_size": 7}}, "explaining_quantities": {"about": "These are for the first supercell, and the charges that came out stable, except those whose energy is only an estimate. Each functional relaxes from the last one's structure, and stops once it's predicted to gain under 8 meV more (16 in r²SCAN, after its first step), so distances may be a few hundredths of an Å off its own minimum, or still the last one's. One k-point can split bonds that should be equal, by as much as 6% for a soft centre in a narrow gap, and so a splitting of that size doesn't show a real distortion. A guest's move off its site may be false too. Orbitals are Kohn–Sham ones at the supercell's one k-point, which misses the band edges, and count from that functional's own valence-band top with no correction for the cell's charge, so they aren't transition levels. The nearest atoms needn't all be bonded.", "host_band_edges_on_r²SCAN's_structure_with_the_mean_potentials_aligned": {"r²SCAN": {"valence_band_top_eV": 0.0, "conduction_band_bottom_eV": 8.04}, "HSE06": {"valence_band_top_eV": -1.04, "conduction_band_bottom_eV": 8.41}}, "host_static_permittivity_in_r²SCAN_principal_values": [7.2, 7.2, 7.2], "r²SCAN": {"moments_and_shares": "within VASP's atomic spheres", "nearest_atoms_of_the_replaced_atom_Å": {"F": [2.35, 2.35, 2.35, 2.35, 2.35, 2.35, 2.35, 2.35]}, "by_charge": {"+3": {"is_settled": false, "nearest_atoms_Å": {"F": [1.98, 1.98, 1.98, 1.99, 2.02, 2.02, 2.03, 2.03]}, "guest_off_its_site_Å": 0.03, "largest_move_of_a_host_atom_Å": 0.72, "the_cell's_moment_μB": 0, "highest_filled_orbital": {"eV": -0.21, "percent_on_the_guest": 0}, "lowest_empty_orbital": {"eV": 4.61, "percent_on_the_guest": 44}}, "+1": {"is_settled": false, "nearest_atoms_Å": {"F": [2.29, 2.3, 2.3, 2.3, 2.3, 2.3, 2.3, 2.3]}, "guest_off_its_site_Å": 0.01, "largest_move_of_a_host_atom_Å": 0.06, "the_cell's_moment_μB": 0, "highest_filled_orbital": {"eV": 1.58, "percent_on_the_guest": 34}, "lowest_empty_orbital": {"eV": 7.42, "percent_on_the_guest": 58}}, "-1": {"is_settled": false, "nearest_atoms_Å": {"F": [2.1, 2.26, 2.28, 2.61, 2.83, 2.84, 2.97, 3.31]}, "guest_off_its_site_Å": 0.65, "largest_move_of_a_host_atom_Å": 2.3, "the_cell's_moment_μB": 0, "highest_filled_orbital": {"eV": 4.68, "percent_on_the_guest": 66}, "lowest_empty_orbital": {"eV": 6.93, "percent_on_the_guest": 56}}, "-2": {"is_settled": false, "nearest_atoms_Å": {"F": [2.17, 2.38, 2.83, 2.84, 3.02, 3.03, 3.2], "Ca": [3.18]}, "guest_off_its_site_Å": 0.83, "largest_move_of_a_host_atom_Å": 2.11, "the_cell's_moment_μB": 1, "moment_on_the_guest_μB": 0.35, "highest_filled_orbital": {"eV": 4.93, "percent_on_the_guest": 69}, "lowest_empty_orbital": {"eV": 6.21, "percent_on_the_guest": 65}}, "-3": {"is_settled": false, "nearest_atoms_Å": {"F": [2.31, 2.32, 3.26, 3.29], "Ca": [3.18, 3.19, 3.2, 3.2]}, "guest_off_its_site_Å": 1.0, "largest_move_of_a_host_atom_Å": 1.65, "the_cell's_moment_μB": 0, "highest_filled_orbital": {"eV": 5.12, "percent_on_the_guest": 69}, "lowest_empty_orbital": {"eV": 7.09, "percent_on_the_guest": 52}}, "-4": {"is_settled": false, "nearest_atoms_Å": {"Ca": [3.07, 3.24, 3.26, 3.47], "F": [3.18, 3.22, 3.35, 3.36, 3.37, 3.37, 3.47, 3.5]}, "guest_off_its_site_Å": 1.02, "largest_move_of_a_host_atom_Å": 1.81, "the_cell's_moment_μB": 1, "moment_on_the_guest_μB": 0.35, "highest_filled_orbital": {"eV": 4.61, "percent_on_the_guest": 67}, "lowest_empty_orbital": {"eV": 5.82, "percent_on_the_guest": 70}}, "-5": {"is_settled": false, "nearest_atoms_Å": {"Ca": [3.19, 3.19, 3.19, 3.2], "F": [3.39, 3.4, 3.4, 3.4, 3.46, 3.47, 3.5, 3.5]}, "guest_off_its_site_Å": 0.94, "largest_move_of_a_host_atom_Å": 1.63, "the_cell's_moment_μB": 0, "highest_filled_orbital": {"eV": 5.39, "percent_on_the_guest": 69}, "lowest_empty_orbital": {"eV": 8.25, "percent_on_the_guest": 2}}}}, "HSE06": {"moments_and_shares": "Hirshfeld's and Voronoi's, in our DFT code", "nearest_atoms_of_the_replaced_atom_Å": {"F": [2.35, 2.35, 2.35, 2.35, 2.35, 2.35, 2.35, 2.35]}, "by_charge": {"+3": {"is_settled": false, "nearest_atoms_Å": {"F": [1.97, 1.98, 1.98, 1.98, 2.02, 2.03, 2.03, 2.03]}, "guest_off_its_site_Å": 0.02, "largest_move_of_a_host_atom_Å": 0.71, "the_cell's_moment_μB": 0, "highest_filled_orbital": {"eV": -0.21, "percent_on_the_guest": 0}, "lowest_empty_orbital": {"eV": 6.34, "percent_on_the_guest": 35}}, "+1": {"is_settled": false, "nearest_atoms_Å": {"F": [2.3, 2.31, 2.31, 2.31, 2.31, 2.31, 2.31, 2.31]}, "guest_off_its_site_Å": 0.0, "largest_move_of_a_host_atom_Å": 0.05, "the_cell's_moment_μB": 0, "highest_filled_orbital": {"eV": 2.03, "percent_on_the_guest": 32}, "lowest_empty_orbital": {"eV": 8.81, "percent_on_the_guest": 40}}, "-1": {"is_settled": false, "nearest_atoms_Å": {"F": [2.1, 2.27, 2.29, 2.63, 2.84, 2.86, 2.97, 3.29]}, "guest_off_its_site_Å": 0.63, "largest_move_of_a_host_atom_Å": 2.29, "the_cell's_moment_μB": 0, "highest_filled_orbital": {"eV": 5.32, "percent_on_the_guest": 57}, "lowest_empty_orbital": {"eV": 8.33, "percent_on_the_guest": 44}}, "-2": {"is_settled": false, "nearest_atoms_Å": {"F": [2.16, 2.41, 2.84, 2.85, 3.01, 3.04, 3.19], "Ca": [3.21]}, "guest_off_its_site_Å": 0.81, "largest_move_of_a_host_atom_Å": 2.11, "the_cell's_moment_μB": 1, "moment_on_the_guest_μB": 0.65, "highest_filled_orbital": {"eV": 5.53, "percent_on_the_guest": 59}, "lowest_empty_orbital": {"eV": 7.48, "percent_on_the_guest": 54}}, "-3": {"is_settled": false, "nearest_atoms_Å": {"F": [2.32, 2.33, 3.27, 3.31], "Ca": [3.17, 3.19, 3.2, 3.21]}, "guest_off_its_site_Å": 1.0, "largest_move_of_a_host_atom_Å": 1.6, "the_cell's_moment_μB": 0, "highest_filled_orbital": {"eV": 5.81, "percent_on_the_guest": 60}, "lowest_empty_orbital": {"eV": 8.51, "percent_on_the_guest": 41}}, "-4": {"is_settled": false, "nearest_atoms_Å": {"Ca": [3.28, 3.29, 3.29, 3.29], "F": [3.31, 3.31, 3.31, 3.32, 3.45, 3.45, 3.45, 3.45]}, "guest_off_its_site_Å": 1.19, "largest_move_of_a_host_atom_Å": 1.89, "the_cell's_moment_μB": 1, "moment_on_the_guest_μB": 0.7, "highest_filled_orbital": {"eV": 5.25, "percent_on_the_guest": 61}, "lowest_empty_orbital": {"eV": 7.27, "percent_on_the_guest": 60}}, "-5": {"is_settled": false, "nearest_atoms_Å": {"Ca": [3.16, 3.17, 3.17, 3.18], "F": [3.37, 3.38, 3.39, 3.39, 3.41, 3.41, 3.43, 3.43]}, "guest_off_its_site_Å": 0.94, "largest_move_of_a_host_atom_Å": 1.55, "the_cell's_moment_μB": 0, "highest_filled_orbital": {"eV": 6.11, "percent_on_the_guest": 59}, "lowest_empty_orbital": {"eV": 9.66, "percent_on_the_guest": 9}}}}, "DD-RSH-CAM": {"moments_and_shares": "Hirshfeld's and Voronoi's, in our DFT code", "nearest_atoms_of_the_replaced_atom_Å": {"F": [2.35, 2.35, 2.35, 2.35, 2.35, 2.35, 2.35, 2.35]}, "by_charge": {"+3": {"is_settled": false, "nearest_atoms_Å": {"F": [1.93, 1.94, 1.94, 1.94, 1.99, 1.99, 1.99, 2.0]}, "guest_off_its_site_Å": 0.02, "largest_move_of_a_host_atom_Å": 0.76, "the_cell's_moment_μB": 0, "highest_filled_orbital": {"eV": -0.22, "percent_on_the_guest": 0}, "lowest_empty_orbital": {"eV": 11.43, "percent_on_the_guest": 35}}, "+1": {"is_settled": false, "nearest_atoms_Å": {"F": [2.29, 2.29, 2.29, 2.29, 2.29, 2.29, 2.29, 2.3]}, "guest_off_its_site_Å": 0.0, "largest_move_of_a_host_atom_Å": 0.07, "the_cell's_moment_μB": 0, "highest_filled_orbital": {"eV": 3.31, "percent_on_the_guest": 38}, "lowest_empty_orbital": {"eV": 12.94, "percent_on_the_guest": 37}}, "-1": {"is_settled": false, "nearest_atoms_Å": {"F": [2.03, 2.22, 2.25, 2.73, 2.93, 2.95, 3.0], "Ca": [3.33]}, "guest_off_its_site_Å": 0.68, "largest_move_of_a_host_atom_Å": 2.34, "the_cell's_moment_μB": 0, "highest_filled_orbital": {"eV": 6.75, "percent_on_the_guest": 60}, "lowest_empty_orbital": {"eV": 12.36}}, "-2": {"is_settled": false, "nearest_atoms_Å": {"F": [2.09, 2.44, 2.87, 2.87, 3.08, 3.11], "Ca": [3.23, 3.24]}, "guest_off_its_site_Å": 0.82, "largest_move_of_a_host_atom_Å": 2.08, "the_cell's_moment_μB": 1, "moment_on_the_guest_μB": 0.68, "highest_filled_orbital": {"eV": 7.02, "percent_on_the_guest": 62}, "lowest_empty_orbital": {"eV": 11.26, "percent_on_the_guest": 55}}, "-3": {"is_settled": false, "nearest_atoms_Å": {"F": [2.31, 2.32, 3.33, 3.37], "Ca": [3.21, 3.23, 3.23, 3.23]}, "guest_off_its_site_Å": 0.97, "largest_move_of_a_host_atom_Å": 1.55, "the_cell's_moment_μB": 0, "highest_filled_orbital": {"eV": 7.44, "percent_on_the_guest": 62}, "lowest_empty_orbital": {"eV": 12.47, "percent_on_the_guest": 40}}, "-4": {"is_settled": false, "nearest_atoms_Å": {"Ca": [3.31, 3.31, 3.31, 3.31], "F": [3.37, 3.38, 3.38, 3.38, 3.44, 3.45, 3.46, 3.47]}, "guest_off_its_site_Å": 1.16, "largest_move_of_a_host_atom_Å": 1.91, "the_cell's_moment_μB": 1, "moment_on_the_guest_μB": 0.73, "highest_filled_orbital": {"eV": 6.97, "percent_on_the_guest": 63}, "lowest_empty_orbital": {"eV": 11.21, "percent_on_the_guest": 60}}, "-5": {"is_settled": false, "nearest_atoms_Å": {"Ca": [3.19, 3.21, 3.21, 3.22], "F": [3.4, 3.41, 3.41, 3.42, 3.46, 3.46, 3.47, 3.47]}, "guest_off_its_site_Å": 0.87, "largest_move_of_a_host_atom_Å": 1.51, "the_cell's_moment_μB": 0, "highest_filled_orbital": {"eV": 7.71, "percent_on_the_guest": 62}, "lowest_empty_orbital": {"eV": 13.56, "percent_on_the_guest": 11}}}}}, "structure": {"host": {"relaxed_in": "r²SCAN", "relaxed_by": "our DFT code", "cell": {"a": 5.438}, "sites": [["Ca", "4a", 0, 0, 0], ["F", "8c", 0.25, 0.25, 0.25]], "starting_structure": "a measured one from the Crystallography Open Database"}, "defect_in_r²SCAN": {"supercell_vectors_Å": [[-2.719, 5.438, 8.157], [8.157, 5.438, 2.719], [-8.157, 5.438, -2.719]], "the_16_nearest_atoms_from_the_guest_by_charge_Å": {"+3, not settled": [["F", 1.38, 0.73, 1.21], ["F", -1.47, -0.75, 1.1], ["F", 1.42, -0.81, -1.12], ["F", -1.35, 0.83, -1.2], ["F", 0.77, -1.56, 1.02], ["F", -0.85, 1.53, 1.01], ["F", -0.87, -1.49, -1.07], ["F", 0.91, 1.51, -1.0], ["Ca", -2.74, -2.79, 0.04], ["Ca", 2.74, -2.8, 0.0], ["Ca", -2.76, 2.79, 0.05], ["Ca", 2.78, 2.79, -0.02], ["Ca", -0.01, 2.82, -2.76], ["Ca", 0.02, 2.82, 2.8], ["Ca", -0.04, -2.86, -2.8], ["Ca", 2.88, -0.03, -2.77]], "+1, not settled": [["F", 1.33, -1.33, -1.32], ["F", -1.32, 1.33, -1.32], ["F", -1.33, -1.33, -1.33], ["F", -1.33, -1.32, 1.33], ["F", 1.32, 1.34, -1.32], ["F", 1.32, -1.33, 1.33], ["F", -1.32, 1.33, 1.32], ["F", 1.32, 1.34, 1.33], ["Ca", 2.75, 0.0, -2.73], ["Ca", 2.73, -2.74, 0.0], ["Ca", -0.01, -2.74, -2.73], ["Ca", -2.73, 0.0, -2.75], ["Ca", 2.73, 0.0, 2.75], ["Ca", -2.74, -2.74, 0.01], ["Ca", 0.0, -2.74, 2.74], ["Ca", -2.76, 0.01, 2.73]], "-1, not settled": [["F", 2.06, -0.3, 0.3], ["F", 0.81, 1.22, 1.72], ["F", 0.82, -1.73, -1.23], ["F", -2.03, 1.17, -1.15], ["F", -1.94, -1.67, -1.2], ["F", -1.94, 1.17, 1.72], ["F", 1.08, -1.93, 1.98], ["F", -2.04, -1.81, 1.87], ["Ca", 2.26, -0.31, -2.41], ["Ca", 2.27, 2.45, 0.35], ["Ca", -0.56, 2.47, -2.42], ["Ca", 2.22, -2.93, 0.31], ["Ca", 2.23, -0.28, 2.95], ["F", 3.55, 1.17, -1.14], ["F", 0.85, 1.09, -3.67], ["F", 0.88, 3.69, -1.04]], "-2, not settled": [["F", 2.09, -0.4, 0.41], ["F", -1.98, 0.94, -0.93], ["F", 1.21, 1.16, 2.28], ["F", 1.26, -2.27, -1.17], ["F", -1.97, -2.04, -1.04], ["F", -1.95, 1.04, 2.07], ["Ca", -0.42, 2.24, -2.21], ["F", 1.13, -2.08, 2.15], ["Ca", 2.35, -0.53, -2.14], ["Ca", 2.35, 2.16, 0.6], ["F", -1.93, -2.0, 2.08], ["F", 1.0, 3.46, -0.82], ["F", 0.96, 0.89, -3.52], ["Ca", -3.15, 2.22, 0.56], ["Ca", -3.17, -0.51, -2.19], ["F", 3.71, 0.95, -0.91]], "-3, not settled": [["F", -0.5, 1.57, 1.62], ["F", -0.51, -1.56, -1.64], ["Ca", -1.77, -2.64, 0.09], ["Ca", -1.78, 0.11, -2.64], ["Ca", -1.76, -0.08, 2.66], ["Ca", -1.75, 2.68, -0.11], ["F", 2.47, -1.49, -1.52], ["F", 2.49, 1.52, 1.53], ["F", 2.53, -1.55, 1.61], ["F", 2.57, 1.61, -1.57], ["F", -1.31, -2.27, 2.3], ["F", -1.3, 2.31, -2.32], ["F", -3.18, -1.34, -1.34], ["F", -3.16, 1.39, 1.38], ["F", -3.35, 1.37, -1.31], ["F", -3.35, -1.32, 1.36]], "-4, not settled": [["Ca", -0.01, -1.75, -2.52], ["F", 1.53, 2.5, -1.23], ["F", -1.56, 2.51, -1.27], ["Ca", -2.71, -1.77, 0.22], ["Ca", 2.75, -1.73, 0.26], ["F", -2.11, -1.14, 2.34], ["F", 1.47, 2.42, 1.81], ["F", 2.09, -1.15, 2.38], ["F", -1.54, 2.42, 1.77], ["Ca", -0.02, -1.72, 3.01], ["F", 2.36, -1.47, -2.08], ["F", -2.39, -1.45, -2.11], ["Ca", 2.6, 0.84, -2.36], ["F", -1.14, -3.26, -1.11], ["Ca", -2.65, 0.85, -2.34], ["F", 1.43, -3.29, -0.79]], "-5, not settled": [["Ca", 2.61, 1.83, 0.05], ["Ca", -0.07, 1.81, 2.63], ["Ca", 0.04, 1.83, -2.62], ["Ca", -2.64, 1.81, -0.06], ["F", 1.55, -2.54, 1.63], ["F", -1.65, -2.53, 1.55], ["F", 1.61, -2.54, -1.58], ["F", -1.59, -2.53, -1.63], ["F", -2.32, 1.34, 2.2], ["F", -2.22, 1.34, -2.31], ["F", 2.23, 1.38, 2.32], ["F", 2.31, 1.38, -2.25], ["Ca", 2.62, -0.84, 2.62], ["Ca", 2.6, -0.84, -2.65], ["F", 1.15, 3.35, 1.41], ["F", 1.38, 3.35, -1.18]]}}}, "notes": {"on all the methods": ["Charges from +3 to −5 were calculated, in a supercell of 60 atoms whose images lie 10.2 Å apart. There, at one mean-value k-point, away from Γ, VASP relaxed 144 defect structures with PBEsol, and then, with r²SCAN, the best at each charge that the defect held. A relaxation stops, often at its first step in the second functional, once it is predicted to gain under 4 meV more in the first or 8 meV in the second (16 after its first step), and that gain is counted. One that runs out of steps may have up to 50 meV left. The size correction (after Kumagai and Oba) uses a static permittivity of 7.2. Of the structures in PBEsol, 84 began from random distortions, at charges of +3, +2, +1, 0, −1, −2, −3, −4 and −5, and nine of these came to no usable end. Where PBEsol left other forms near the best there, the lowest few were relaxed in r²SCAN too. Last, 16 in PBEsol began from the best structure of a nearby charge. That stage, with its finds carried to nearby charges, lowered the first supercell's own state by 0.44 eV at +3, 0.22 eV at −1, 0.18 eV at −2, 0.22 eV at −4 and 0.24 eV at −5. Since the first supercell's size can decide between close structures, five more of them, at charges of −3, −4 and −5, were relaxed in r²SCAN in a larger one too. No clearly lower state came of that.", "Only the nearest neighbours are listed, so longer bonds may be left out.", "Every value leaves out spin–orbit coupling, which in r²SCAN hardly changes the host's gap.", "The host was relaxed with its symmetry kept. On a coarser k-mesh that both codes took, VASP's gap with the supercell's PAW files differs from our DFT code's in HSE06 by −0.006 eV (−0.1%), and in DD-RSH-CAM by −0.030 eV (−0.2%).", "DD-RSH-CAM's share of exact exchange comes from the electronic permittivity in r²SCAN, and wasn't made self-consistent. Fitted to the screening in the random-phase approximation on r²SCAN's bands, its inverse range is 1.51 Å⁻¹.", "The search can still miss a lower structure. In 91 settled defects of a random sample, twelve further random starting structures at each charge that they held lowered the least energy at some Fermi level by over 0.1 eV in 11, in r²SCAN's first supercell. The median of those falls was 0.4 eV (17% of the gap), and the largest 1.9 eV. Counting unstable charges too, 27 of 424 states fell by over 0.1 eV. This record's values include no such further random structures.", "At a charge of +3, −1, −2, −4 and −5, the stage with random starts replaced the search's earlier state, for a gain of under 0.5 eV. That earlier state may not have gone on to any larger supercell or hybrid, where it could be the lower. ", "To scale any error here, 0.1 eV is 1.1% of this crystal's gap in HSE06. The tests and other runs of ours that the methods' notes cite mostly used earlier builds of the programs."], "on r²SCAN": ["Aligned by the mean electrostatic potential, HSE06's valence-band top lies 1.04 eV below r²SCAN's, and its conduction-band bottom 0.37 eV above r²SCAN's, whose gap is 8.04 eV with the supercell's settings. Unless it is said below, a deep level stays put while those edges move, so its depth changes by that edge's shift.", "With r²SCAN, VASP also relaxed the states that are stable or nearly so in a larger supercell, of 117 atoms whose images lie 12.8 Å apart, and corrected them likewise. That changed their energies by +0.58 eV at +3, +0.02 eV at +2, +0.03 eV at +1, −0.01 eV at 0, 0.00 eV at −1, −0.03 eV at −2, +0.10 eV at −3, +0.36 eV at −4 and +0.47 eV at −5. The results include those changes, while the structures and the relaxation that follows a capture are the first cell's. Any other charge takes the change of the nearest one that was repeated. Counting from the valence-band top, the first cell alone gave (+3/+1) at 2.86 eV; (+1/−1) at 6.82 eV; (−1/−2) at 7.37 eV; (−2/−3) at 7.64 eV; (−3/−4) at 7.91 eV; (−4/−5) at 8.56 eV. Not all of that is settled. A still larger cell might move (+3/+1), (−2/−3), (−3/−4) and (−4/−5) by up to as much again, either way.", "The level (+3/+1) takes more than one electron at once (negative U), and there the charge +2 lies 0.15 eV higher. The level (+1/−1) takes more than one electron at once, but there the charge 0 lies 0.04 eV higher, so near that a negative U isn't shown.", "At a charge of +3, it has 8 F at 1.98 to 2.03 Å, where Ca had 8 F at 2.35 Å, and 7 F atoms have moved 0.6 to 0.7 Å off their sites. At a charge of +1, it has 8 F at 2.30 Å, where Ca had 8 F at 2.35 Å. At a charge of −1, it has 3 F at 2.10 to 2.28 Å, where Ca had 8 F at 2.35 Å (of which 5 F are now 2.61 to 3.31 Å away), and lies 0.7 Å off the site, and one F atom has moved 2.3 Å off its site. At a charge of −2, with one unpaired electron and 72% of the atoms' spin on one Sb, it has 2 F at 2.17 to 2.38 Å, where Ca had 8 F at 2.35 Å (of which 6 F are now 2.83 to 3.47 Å away), and lies 0.8 Å off the site, and one F atom has moved 2.1 Å off its site. At a charge of −3, it has 2 F at 2.32 Å, where Ca had 8 F at 2.35 Å (of which 6 F are now 3.26 to 3.52 Å away), and lies 1.0 Å off the site, and 2 F atoms have moved 1.6 Å away from the defect's site.", "The following capture's numbers are only for information, and aren't settled, since the larger supercell changed its two charges' energies unequally. At a charge of +3 the defect can capture an electron from the conduction-band bottom, which frees 6.71 eV. Of that relaxation, 0.29 eV is the correction for the cell's size, mostly for the ions' polarisation beyond it. The motion and its forces are only those within the cell. By the forces that set off that motion, the phonons' mean energy is 59 meV, and so the Huang–Rhys factor is 43. The two states' parabolas cross 1.7 eV up, which is the classical barrier to capture without light. Any error in HSE06's gap passes into these energies. This capture is at the level (+3/+2), 2.73 eV above the valence-band top and 6.71 eV below the conduction-band bottom. That isn't among the levels above, since the state at a charge of +2 misses being stable by 0.15 eV where it comes nearest. In that state, with one unpaired electron and 38% of the atoms' spin on one Sb, it has 8 F at 2.16 Å, where Ca had 8 F at 2.35 Å.", "At a charge of −5 at least one starting structure didn't settle, or moved atoms too far out for this cell, and is left out. At a charge of −4 the search's last stage found a form 0.3 eV lower in PBEsol. It isn't counted, since it moved atoms too far out for this cell, may have distorted the crystal as a whole, or didn't settle in r²SCAN, so such a state isn't ruled out, and the energy and levels at that charge may be off by as much. At a charge of −5 the search's last stage found a form 0.3 eV lower in PBEsol. It isn't counted, since it moved atoms too far out for this cell, may have distorted the crystal as a whole, or didn't settle in r²SCAN, so such a state isn't ruled out, and the energy and levels at that charge may be off by as much. At a charge of −5 the correction for the cell's size is 4.9 eV. It takes the charge as a point, and hasn't been tested here at so high a charge, so what rests on that state is less sure than usual. The search stops at a charge of −5, though the defect may have room for more electrons. So a level may be missing, and the formation energy too high where the Fermi level is high.", "At a charge of −4 a lower form was found that couldn't be counted, so its energy and levels aren't settled. At a charge of −5 a lower form was found that couldn't be counted, so its energy and levels aren't settled. A form at a charge of −5, which couldn't be counted, may leave −3 unstable, so the energy and levels at −3 aren't settled.", "These numbers aren't settled, and are only for information. The charges that came out stable are +3, +1, −1, −2, −3, −4 and −5. With the Fermi level at the valence-band top, the formation energy came out at 24.58 eV at a charge of −3, 32.74 eV at −4 and 41.42 eV at −5. Counted from the valence-band top, the runs put the level (−2/−3) at 7.77 eV, the level (−3/−4) at 8.17 eV and the level (−4/−5) at 8.68 eV.", "F₂ is taken as no richer than at 1000 K and 1 bar, and all else is at 0 K. With the Fermi level less than 4.14 eV above the valence-band top, or less than 1.04 eV below the conduction-band bottom, its energy is below zero, so it would form until it had pushed the Fermi level back.", "The size correction reaches 4.9 eV in the first supercell, so the energy at a charge of +3, +2, −3, −4 and −5 is less sure. Its structure at a charge of −4 and −5 isn't described here, and may differ by bonds that are broken or made. HSE06 often makes so wide a gap too narrow, by a few tenths of an eV or, in the widest, by over 2 eV, so levels may lie further from one edge or both than is given, and one just inside the true gap may be missed. The edges' error also passes into the formation energies of charged states, and of those with a shallow or localised carrier.", "The chemical potentials rest on energies at 0 K in r²SCAN, by our DFT code, of the elements, the host and any competing phases, each relaxed within its symmetry and searched for lower magnetic states in small cells. Those phases were picked from lists of known and predicted crystals by earlier calculations and learned potentials' estimates, so one may have been missed. Unmeasured cells that seem to be only the host with a little of the guest weren't counted.", "The potentials depend on a compound that is made of molecules, and is counted as a solid at 0 K. If it's a gas in a real growth, the defect's cost could differ by an eV or more."], "on HSE06": ["Our DFT code then relaxed the perfect cell and nine of the defect's structures in HSE06, on the same lattice. The perfect cell's atoms hardly moved. The valence-band top is the perfect cell's highest level, moved by HSE06's step from its k-point to the true top, and the gap of 9.4 eV is HSE06's by our DFT code.", "The study in r²SCAN has these doubts. At a charge of −4 a lower form was found that couldn't be counted, so its energy and levels aren't settled. At a charge of −5 a lower form was found that couldn't be counted, so its energy and levels aren't settled. A form at a charge of −5, which couldn't be counted, may leave −3 unstable, so the energy and levels at −3 aren't settled. The hybrid started only from its structures, so a level beside a charge of −3, −4 and −5 isn't settled here either.", "At each structure's end our DFT code searched for a lower electronic state, with the net spin free. The atoms were held in that search, so it can miss a state that is lower only once they have moved. For the states that count it found none more than 0.03 eV lower.", "With r²SCAN, VASP also relaxed the states that are stable or nearly so in a larger supercell, of 117 atoms whose images lie 12.8 Å apart, and corrected them likewise. That changed their energies by +0.58 eV at +3, +0.02 eV at +2, +0.03 eV at +1, −0.01 eV at 0, 0.00 eV at −1, −0.03 eV at −2, +0.10 eV at −3, +0.36 eV at −4 and +0.47 eV at −5. HSE06 wasn't run in that cell, and its energies at those charges are given the same changes. A still larger cell might move a level by up to as much again, either way. Any other charge takes the change of the nearest one that was repeated.", "As the Fermi level rises through the gap, the defect's charge seems to go from +3 to +1, then −1, then −2, then −3, then −4, then −5. (+3/+1) lies 2.69 eV above the valence-band top and 6.76 eV below the conduction-band bottom. It takes more than one electron at once (negative U), and there the charge +2 lies 0.22 eV higher. (+1/−1) lies 6.83 eV above the valence-band top and 2.62 eV below the conduction-band bottom. It takes more than one electron at once, but there the charge 0 lies 0.04 eV higher, so near that a negative U isn't shown. (−1/−2) lies 7.27 eV above the valence-band top and 2.18 eV below the conduction-band bottom. (−2/−3) isn't settled, and came out 7.94 eV above the valence-band top and 1.50 eV below the conduction-band bottom. (−3/−4) isn't settled, and came out 8.05 eV above the valence-band top and 1.40 eV below the conduction-band bottom. (−4/−5) isn't settled, and came out 8.85 eV above the valence-band top and 0.60 eV below the conduction-band bottom.", "Counting from the valence-band top, the study from r²SCAN's energies, in the same gap, has (+3/+1) at 2.58 eV; (+1/−1) at 6.81 eV; (−1/−2) at 7.34 eV; (−2/−3) at 7.77 eV; (−3/−4) at 8.17 eV; (−4/−5) at 8.68 eV. Not all of that study's levels are settled.", "At a charge of +3, it has 8 F at 1.97 to 2.03 Å, where Ca had 8 F at 2.35 Å, and 8 F atoms have moved 0.6 to 0.7 Å off their sites. At a charge of +1, it has 8 F at 2.31 Å, where Ca had 8 F at 2.35 Å. At a charge of −1, it has 3 F at 2.10 to 2.29 Å, where Ca had 8 F at 2.35 Å (of which 5 F are now 2.63 to 3.29 Å away), and lies 0.6 Å off the site, and one F atom has moved 2.3 Å off its site. At a charge of −2, with one unpaired electron and 66% of the atoms' spin on one Sb, it has 2 F at 2.16 to 2.41 Å, where Ca had 8 F at 2.35 Å (of which 6 F are now 2.84 to 3.45 Å away), and lies 0.8 Å off the site, and one F atom has moved 2.1 Å off its site. At a charge of −3, it has 2 F at 2.32 Å, where Ca had 8 F at 2.35 Å (of which 6 F are now 3.27 to 3.46 Å away), and lies 1.0 Å off the site, and 2 F atoms have moved 1.6 Å away from the defect's site.", "The defect's own relaxation in HSE06 gained 0.01 eV at +3, 0.02 eV at +2, 0.01 eV at +1, 0.00 eV at 0, 0.02 eV at −1, 0.02 eV at −2, 0.02 eV at −3, 0.87 eV at −4 and 0.04 eV at −5.", "The following capture's numbers are only for information, and aren't settled, since one of its two states isn't counted as stable. At a charge of +3 the defect can capture an electron from the conduction-band bottom, which frees 6.54 eV. Of that relaxation, 0.38 eV is the correction for the cell's size, mostly for the ions' polarisation beyond it. The motion and its forces are only those within the cell. By the forces that set off that motion, the phonons' mean energy is 61 meV, and so the Huang–Rhys factor is 42. The two states' parabolas cross 1.5 eV up, which is the classical barrier to capture without light. Any error in HSE06's gap passes into these energies. This capture is at the level (+3/+2), 2.90 eV above the valence-band top and 6.54 eV below the conduction-band bottom. That isn't among the levels above, since the state at a charge of +2 misses being stable by 0.22 eV where it comes nearest. In that state, with one unpaired electron and 35% of the atoms' spin on one Sb, it has 8 F at 2.17 Å, where Ca had 8 F at 2.35 Å.", "At a charge of −5 at least one starting structure didn't settle, or moved atoms too far out for this cell, and is left out. At a charge of −4 the search's last stage found a form 0.3 eV lower in PBEsol. It isn't counted, since it moved atoms too far out for this cell, may have distorted the crystal as a whole, or didn't settle in r²SCAN, so such a state isn't ruled out, and the energy and levels at that charge may be off by as much. At a charge of −5 the search's last stage found a form 0.3 eV lower in PBEsol. It isn't counted, since it moved atoms too far out for this cell, may have distorted the crystal as a whole, or didn't settle in r²SCAN, so such a state isn't ruled out, and the energy and levels at that charge may be off by as much. At a charge of −5 the correction for the cell's size is 6.3 eV. It takes the charge as a point, and hasn't been tested here at so high a charge, so what rests on that state is less sure than usual. The search stops at a charge of −5, though the defect may have room for more electrons. So a level may be missing where the Fermi level is high.", "HSE06 often makes so wide a gap too narrow, by a few tenths of an eV or, in the widest, by over 2 eV, so levels may lie further from one edge or both than is given, and one just inside the true gap may be missed."], "on DD-RSH-CAM": ["Our DFT code then relaxed the perfect cell and nine of the defect's structures in DD-RSH-CAM, on the same lattice. The perfect cell's atoms hardly moved. The valence-band top is the perfect cell's highest level, moved by DD-RSH-CAM's step from its k-point to the true top, and the gap of 13.3 eV is DD-RSH-CAM's by our DFT code. DD-RSH-CAM's share of exact exchange falls from 100% at short range to 46% at long range, which is the inverse of the crystal's electronic permittivity, and is half way between at 0.3 Å.", "The study in r²SCAN has these doubts. At a charge of −4 a lower form was found that couldn't be counted, so its energy and levels aren't settled. At a charge of −5 a lower form was found that couldn't be counted, so its energy and levels aren't settled. A form at a charge of −5, which couldn't be counted, may leave −3 unstable, so the energy and levels at −3 aren't settled. The hybrid started only from its structures, so a level beside a charge of −3, −4 and −5 isn't settled here either.", "At each structure's end our DFT code searched for a lower electronic state, with the net spin free. The atoms were held in that search, so it can miss a state that is lower only once they have moved. For the states that count it found none more than 0.03 eV lower.", "With r²SCAN, VASP also relaxed the states that are stable or nearly so in a larger supercell, of 117 atoms whose images lie 12.8 Å apart, and corrected them likewise. That changed their energies by +0.58 eV at +3, +0.02 eV at +2, +0.03 eV at +1, −0.01 eV at 0, 0.00 eV at −1, −0.03 eV at −2, +0.10 eV at −3, +0.36 eV at −4 and +0.47 eV at −5. DD-RSH-CAM wasn't run in that cell, and its energies at those charges are given the same changes. A still larger cell might move a level by up to as much again, either way. Any other charge takes the change of the nearest one that was repeated.", "As the Fermi level rises through the gap, the defect's charge seems to go from +3 to +1, then −1, then −2, then −3, then −4, then −5. (+3/+1) lies 5.93 eV above the valence-band top and 7.41 eV below the conduction-band bottom. It takes more than one electron at once (negative U), and there the charge +2 lies 0.58 eV higher. (+1/−1) lies 9.39 eV above the valence-band top and 3.95 eV below the conduction-band bottom. It takes more than one electron at once, but there the charge 0 lies 0.07 eV higher, so near that a negative U isn't shown. (−1/−2) lies 9.93 eV above the valence-band top and 3.41 eV below the conduction-band bottom. (−2/−3) isn't settled, and came out 10.75 eV above the valence-band top and 2.60 eV below the conduction-band bottom. (−3/−4) isn't settled, and came out 10.97 eV above the valence-band top and 2.37 eV below the conduction-band bottom. (−4/−5) isn't settled, and came out 11.41 eV above the valence-band top and 1.94 eV below the conduction-band bottom.", "Counting from the valence-band top, the study from r²SCAN's energies, in HSE06's gap of 9.4 eV, has (+3/+1) at 2.58 eV; (+1/−1) at 6.81 eV; (−1/−2) at 7.34 eV; (−2/−3) at 7.77 eV; (−3/−4) at 8.17 eV; (−4/−5) at 8.68 eV. That puts (+3/+1) 6.86 eV, (+1/−1) 2.64 eV, (−1/−2) 2.11 eV, (−2/−3) 1.67 eV, (−3/−4) 1.28 eV and (−4/−5) 0.77 eV below HSE06's conduction-band bottom. Not all of that study's levels are settled.", "At a charge of +3, it has 8 F at 1.93 to 2.00 Å, where Ca had 8 F at 2.35 Å, and 8 F atoms have moved 0.6 to 0.8 Å off their sites. At a charge of +1, it has 8 F at 2.29 Å, where Ca had 8 F at 2.35 Å. At a charge of −1, it has 3 F at 2.03 to 2.25 Å, where Ca had 8 F at 2.35 Å (of which 5 F are now 2.73 to 3.39 Å away), and lies 0.7 Å off the site, and one F atom has moved 2.3 Å off its site. At a charge of −2, with one unpaired electron and 67% of the atoms' spin on one Sb, it has 2 F at 2.09 to 2.44 Å, where Ca had 8 F at 2.35 Å (of which 6 F are now 2.87 to 3.54 Å away), and lies 0.8 Å off the site, and one F atom has moved 2.1 Å off its site. At a charge of −3, it has 2 F at 2.32 Å, where Ca had 8 F at 2.35 Å (of which 6 F are now 3.33 to 3.48 Å away), and lies 1.0 Å off the site, and 2 F atoms have moved 1.5 to 1.6 Å away from the defect's site.", "The defect's own relaxation in DD-RSH-CAM gained 0.18 eV at +3, 0.08 eV at +2, 0.02 eV at +1, 0.01 eV at 0, 0.10 eV at −1, 0.08 eV at −2, 0.08 eV at −3, 0.85 eV at −4 and 0.12 eV at −5.", "The following capture's numbers are only for information, and aren't settled, since one of its two states isn't counted as stable. At a charge of −1 the defect can capture a hole from the valence-band top, which frees 9.32 eV. The atoms then rearrange, by 12.8 amu^½ Å in mass-weighted distance, and give 2.07 eV to phonons, so the emission peaks at 7.24 eV. Of that relaxation, 0.69 eV is the correction for the cell's size, mostly for the ions' polarisation beyond it. The motion and its forces are only those within the cell. An atom moves by 1.5 Å or more, even to the nearest copy of the final structure. By the forces that set off that motion, the phonons' mean energy is 36 meV, and so the Huang–Rhys factor is 58. That makes the band 0.64 eV wide at half its height in the cold, and 0.83 eV at 300 K. The two states' parabolas cross 6.3 eV up, which is the classical barrier to capture without light. Any error in DD-RSH-CAM's gap passes into these energies. This capture is at the level (0/−1), 9.32 eV above the valence-band top and 4.02 eV below the conduction-band bottom. That isn't among the levels above, since the state at a charge of 0 misses being stable by 0.07 eV where it comes nearest. In that state, with one unpaired electron and 68% of the atoms' spin on one Sb, it has 6 F at 2.32 to 2.37 Å, where Ca had 8 F at 2.35 Å (of which 2 F are now 2.86 Å away).", "At a charge of −5 at least one starting structure didn't settle, or moved atoms too far out for this cell, and is left out. At a charge of −4 the search's last stage found a form 0.3 eV lower in PBEsol. It isn't counted, since it moved atoms too far out for this cell, may have distorted the crystal as a whole, or didn't settle in r²SCAN, so such a state isn't ruled out, and the energy and levels at that charge may be off by as much. At a charge of −5 the search's last stage found a form 0.3 eV lower in PBEsol. It isn't counted, since it moved atoms too far out for this cell, may have distorted the crystal as a whole, or didn't settle in r²SCAN, so such a state isn't ruled out, and the energy and levels at that charge may be off by as much. At a charge of −5 the correction for the cell's size is 6.4 eV. It takes the charge as a point, and hasn't been tested here at so high a charge, so what rests on that state is less sure than usual. The search stops at a charge of −5, though the defect may have room for more electrons. So a level may be missing where the Fermi level is high.", "In our tests on seven alkali halides, DD-RSH-CAM's gap was within 0.45 eV of the measured one in five, and 0.8 and 1.3 eV too wide in the two fluorides. So this gap may be too wide, and levels may lie nearer one edge or both than is given."]}, "run_times": ["HSE06 single point, with a search for lower states, in our DFT code, 2 runs (60 atoms): 194 to 719 s each on 8 vCPUs (AMD EPYC, Intel Xeon).", "HSE06 relaxation, with a search for lower states, in our DFT code, 11 runs (60 atoms): 82 to 2,027 s each on 8 vCPUs (AMD EPYC, Intel Xeon).", "HSE06 band edges of the host in our DFT code (3 atoms): 7 s on 16 vCPUs (AMD EPYC).", "DD-RSH-CAM single point, with a search for lower states, in our DFT code, 2 runs (60 atoms): 270 to 497 s each on 8 vCPUs (AMD EPYC, Intel Xeon).", "DD-RSH-CAM relaxation, with a search for lower states, in our DFT code, 12 runs (60 atoms): 139 to 7,004 s each on 8 vCPUs (AMD EPYC, Intel Xeon).", "DD-RSH-CAM band edges of the host in our DFT code (3 atoms): 8 s on 16 vCPUs (AMD EPYC).", "HSE06 single point of a reference in our DFT code, 2 runs (1 to 2 atoms): 13 to 36 s each on 8 vCPUs (AMD EPYC).", "r²SCAN single point, with a search for lower states, in our DFT code, 8 runs (60 atoms): 30 to 198 s each on 8 vCPUs (AMD EPYC, Intel Xeon).", "r²SCAN single point of a reference in our DFT code, 2 runs (1 to 2 atoms): 3 to 7 s each on 8 vCPUs (AMD EPYC).", "G₀W₀ of the host in our DFT code (3 atoms): 6 s on 16 vCPUs (AMD EPYC).", "G₀W₀ of a doped supercell in our DFT code, 5 runs (60 atoms): 68 to 398 s each on 16 vCPUs (AMD EPYC, Intel Xeon)."]}